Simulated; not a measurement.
{"formula": "La12AgIn3", "space_group": "P4/mmm", "property": "plasma frequency and Fermi velocity", "method": {"name": "r²SCAN", "program": "The DFT code and BoltzTraP2 26.3.1", "known_error": "In our tests on 28 metals, its plasma frequencies missed the measured ones by 13% in the median and were mostly too high, most of all in the magnets Fe and FeSn, at 1.7 and 2.6 times the measured."}, "notes": ["BoltzTraP2 interpolated the bands from 735 irreducible k-points. The sums over the Fermi surface are at 300 K, without spin–orbit coupling. The plasma frequency is Drude's, unscreened. All electrons are taken to have one mean free path λ, which isn't calculated. Correlations that make electrons heavier are left out.", "These are the figures of the magnetic order that is given, and can change much with that order."], "caution": "The crystal's structure or ground state is in some doubt; see the notes after the results.", "structure": {"cell": {"a": 5.086, "c": 20.014}, "sites": [["La", "1a", 0, 0, 0], ["La", "1b", 0, 0, 0.5], ["La", "2g", 0, 0, 0.2441], ["La", "4i", 0, 0.5, 0.1212], ["La", "4i", 0, 0.5, 0.3733], ["Ag", "1c", 0.5, 0.5, 0], ["In", "1d", 0.5, 0.5, 0.5], ["In", "2h", 0.5, 0.5, 0.246]], "relaxed_in": "r²SCAN", "starting_structure": "a calculated one from the Alexandria database"}, "values": {"plasma_frequency_eV": 2.73, "rms_fermi_velocity_1e5_m_per_s": 2.84, "resistivity_times_mean_free_path_1e-16_ohm_m2": 21.1, "lowest_plasma_frequency_eV": 2.33, "highest_plasma_frequency_eV": 2.91, "resistivity_times_mean_free_path_along_best_axis_1e-16_ohm_m2": 18.7, "resistivity_times_mean_free_path_along_worst_axis_1e-16_ohm_m2": 28.1, "spin_polarisation_of_current_percent": -1}, "ground_state": {"method": "r²SCAN", "program": "dft", "energy_above_hull_meV_per_atom": 38, "magnetic_order": "ferrimagnetic", "kind_of_order_is_decided_in_this_method": false}, "notes_on_the_results": {"notes": ["The plasma frequency is 2.91 eV in the ab plane and 2.33 along c, with a root mean square of 2.73.", "The resistivity times λ is 18.7 × 10⁻¹⁶ Ω m² in the ab plane and 28.1 along c, with a harmonic mean of 21.1.", "The mean plasma frequency is 1.92 eV for the majority spin and 1.94 eV for the minority spin, which add in squares. In these sums the two spins have 0.60 and 0.54 states per eV and atom, with root-mean-square velocities of 2.76 and 2.94 × 10⁵ m/s. With one relaxation time, the current's spin polarisation is 1%, in favour of the minority spin.", "The remaining notes are on the crystal's structure and ground state.", "The magnetic order is undecided, since the lowest states are too close to rank with confidence. DFT often gives a metal weak moments that the real one lacks, so this one's may not be real."]}, "run_times": {"this_property": ["r²SCAN single point with band energies, 10 runs (16 atoms, 484 k-points, spin-polarised): from 85 s (bands at 128 k-points) to 8.2 min (bands at 320 k-points) on 16 vCPUs, summing to 29 min.", "BoltzTraP2, band interpolation and Boltzmann transport, 5 runs (16 atoms): from 7 s (29 bands, 30 irreducible k-points) to 11 s (30 bands, 735 irreducible k-points) on 4 vCPUs (AMD EPYC), summing to 40 s.", "Together these used 7.8 vCPU-hours."]}}